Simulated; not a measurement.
{"formula": "Fe3Ir", "space_group": "Pmmn", "property": "Mössbauer parameters", "of": {"nucleus": "193Ir"}, "method": {"name": "r²SCAN", "program": "dft", "known_error": "These runs use the DFT code's usual PAW data, as the ground state did."}, "notes": ["The hyperfine field rests on the calculated magnetic order, leaves out its orbital and dipolar parts, which can be as large, and isn't given as a value. It has hardly been tested at this nucleus, and may be several times off.", "Spin–orbit coupling is left out, which can move the gradients at and beside Ir. In our tests it moved some heavy elements' by next to nothing, and Bi's in Bi₂Se₃ by over half.", "The gradients are those of the magnetic state, whose order, uneven filling of the orbitals or slight distortion can give a site a gradient or an asymmetry that the structure's symmetry forbids.", "The remaining notes are on the crystal's structure and ground state.", "r²SCAN puts the magnetic metals Cr, Fe and Co too low in energy beside many of their compounds, so one that has been made can seem unstable, most of all where that element is among its competing phases.", "r²SCAN can give a metal moments that are too large, or that the real one lacks, and can choose the wrong order."], "caution": "The crystal's structure or ground state is in some doubt; see the notes after the results.", "structure": {"origin_choice": 2, "cell": {"a": 4.319, "b": 5.08, "c": 4.568}, "sites": [["Fe", "2a", 0.25, 0.25, 0.1575], ["Fe", "4e", 0.25, 0.0079, 0.6619], ["Ir", "2b", 0.25, 0.75, 0.1584]], "relaxed_in": "r²SCAN", "starting_structure": "a calculated one from the Alexandria database"}, "values": {"sites": {"Ir": {"isomer_shift_mm_per_s": 1.26, "quadrupole_splitting_mm_per_s": 1.18, "Vzz_1e21_V_per_m2": 7.02, "asymmetry": 0.76, "Vzz_axis": "along b (towards a neighbouring Fe)", "contact_hyperfine_field_T": null}}}, "ground_state": {"method": "r²SCAN", "program": "dft", "energy_above_hull_meV_per_atom": 159, "magnetic_order": "antiferromagnetic"}, "notes_on_the_results": {"notes": ["The parameters are for atoms at rest. Velocities are for the γ ray of 73 keV. The splitting has the sign of eQVzz, for the ground level's tabulated quadrupole moment Q of +751 mb (Stone, IAEA, INDC(NDS)-0833, 2021).", "At Ir the calculation gives a contact hyperfine field of size 3.2 T.", "By Löwdin's projections in the DFT code, Ir's d orbitals hold 8.11 electrons, and dxy + dx²−y² − (dxz + dyz)/2 − dz² is +0.03, with z along the axis of Vzz. These counts move charge from anions to cations, so they compare only between sites with like neighbours, and to about 0.03 electron. A positive imbalance makes Vzz more positive, but uneven p orbitals, which aren't counted, often outweigh it.", "The isomer shift is against Ir metal, from the density at the nucleus by a straight line that is fitted to the measured shifts of 7 sites. So few sites make the known error itself unsure, and five of them are complex ions, which we calculated in salts of our own choice.", "The remaining notes are on the crystal's structure and ground state.", "The crystal lies 159 meV per atom above another structure of this formula, one built by analogy with a form of Fe₃Co, in space group P4/mmm.", "Against the structure on which the magnetic orders were first compared, the lowest one's relaxation strains the crystal by up to 2.6% and shifts atoms by up to 0.08 Å."]}, "run_times": {"this_property": ["r²SCAN single point with electric field gradients (16 atoms, 900 k-points, spin-polarised): 66 s on 16 vCPUs (Intel Xeon).", "r²SCAN single point with electric field gradients on a coarser k-mesh as a check (16 atoms, 448 k-points, spin-polarised): 55 s on 16 vCPUs (Intel Xeon).", "r²SCAN single point (16 atoms, 448 k-points, spin-polarised): 40 s on 16 vCPUs (AMD EPYC).", "Together these used 43 vCPU-minutes."]}}